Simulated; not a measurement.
{"formula": "CsNa4Hg3F12", "space_group": "Im-3", "property": "relaxed structure and formation energy", "method": {"name": "r²SCAN", "program": "dft", "known_error": "On oxides and halides in our tests, it missed measured formation enthalpies by 0.07 eV per atom and volumes by 1% on average. Its competing phases and elements may have used any of our builds. Put on one zero, their energies agreed within 0.13 meV per atom in nine of ten, but about one magnetic run in fifty ended in another state."}, "notes": ["A learned potential took the relaxation's first steps, and DFT finished it. No distortion of lower symmetry was looked for, except any that an order of spins or orbitals brings, so the crystal may be unstable against one.", "The values with spin–orbit coupling rest on a further run, with no atom moved and the spins started along c. All the others leave it out.", "The hull is built from a list of measured and predicted phases of these elements, in the same method. Most of those were relaxed by a learned potential and then loosely by DFT, which in a few left the potential's cell as it was.", "The states at the Fermi level are averaged over about 0.1 eV.", "The formation energy is relative to bcc Cs, bcc Na, solid Hg and F₂ molecules.", "Our list of phases has no other structure of this formula, so none was compared.", "Without a U, r²SCAN can turn an insulating oxide or halide with moments into a metal.", "r²SCAN can give a metal moments that are too large, or that the real one lacks, and can choose the wrong order."], "caution": "Some of these results are doubtful; see the notes after them.", "values": {"formation_energy_eV_per_atom": -2.232, "energy_above_hull_meV_per_atom": 20, "cohesive_energy_eV_per_atom": 3.08, "band_gap_eV": 0.0, "states_at_fermi_level_per_eV_per_atom": 0.76, "unenhanced_sommerfeld_coefficient_mJ_per_K2_per_mol_of_atoms": 1.8, "density_g_per_cm3": 5.85, "volume_Å3_per_atom": 14.96, "magnetic_order": "ferromagnetic", "kind_of_order_is_decided_in_this_method": false, "net_moment_μB_per_formula_unit": 1.0, "formation_energy_with_spin_orbit_eV_per_atom": -2.23, "band_gap_with_spin_orbit_eV": 0.0, "states_at_fermi_level_with_spin_orbit_per_eV_per_atom": 0.75, "dimensions_of_bonding": 3, "is_polar": false, "nearest_neighbours_Å": {"Hg–F": 2.16, "Na–F": 2.26, "Cs–F": 3.12}, "neighbours": {"Cs": "12 F at 3.12 Å [CsF₁₂ icosahedron]", "Na": "6 F at 2.26 Å [NaF₆ octahedron, angles 85 to 95°]", "Hg": "4 F at 2.16 Å [HgF₄ square]", "F": "1 Hg at 2.16 Å, 2 Na at 2.26 Å and 1 Cs at 3.12 Å"}, "shortest_distances_of_other_pairs_Å": {"Cs–Na": 3.65, "Na–Hg": 3.65}, "lowest_mixture_of_other_formulas": [{"formula": "NaF", "space_group": "Fm-3m", "share_of_atoms": 0.3, "formation_energy_eV_per_atom": -2.951, "structure_is_from": "the Materials Project"}, {"formula": "Cs4NaHg3F12", "space_group": "Im-3m", "share_of_atoms": 0.25, "formation_energy_eV_per_atom": -2.297, "structure_is_from": "Alexandria"}, {"formula": "HgF2", "space_group": "Fm-3m", "share_of_atoms": 0.225, "formation_energy_eV_per_atom": -1.614, "structure_is_from": "the Materials Project"}, {"formula": "NaHgF4", "space_group": "I4/mcm", "share_of_atoms": 0.225, "formation_energy_eV_per_atom": -1.907, "structure_is_by_analogy": true}], "energy_above_that_mixture_meV_per_atom": 20}, "structure": {"cell": {"a": 8.427}, "sites": [["Cs", "2a", 0, 0, 0], ["Na", "8c", 0.25, 0.25, 0.25], ["Hg", "6b", 0, 0.5, 0.5], ["F", "24g", 0, 0.1834, 0.321]], "relaxed_in": "r²SCAN", "before_relaxation": {"source": "a calculated one from the Alexandria database", "space_group": "Im-3", "cell": {"a": 8.64}, "sites": [["Cs", "2a", 0, 0, 0], ["Na", "8c", 0.25, 0.25, 0.25], ["Hg", "6b", 0, 0.5, 0.5], ["F", "24g", 0, 0.1793, 0.32]]}}, "notes_on_the_results": {"notes": ["Through its 6 F, Na shares corners with 6 Na (Na–F–Na 137°) and 6 Hg. Through its 4 F, Hg shares corners with 8 Na. That count leaves out Cs.", "The relaxed crystal is itself among the listed phases, one from Alexandria.", "The magnetic order is undecided, since a rougher run with opposed spins, which are slight within the atomic spheres, ended near or below parallel spins and wasn't followed up.", "Any gap is under 0.05 eV. Its Fermi level lies less than 0.1 eV above a gap of about 0.3 eV, with 2 electrons between them for every 20 atoms, and less than 0.1 eV below a gap of about 2.8 eV, with 1 hole between them for every 20 atoms. A functional without exact exchange, or a high symmetry, can spread out a carrier that the real crystal traps."]}, "run_times": {"relaxation_and_ground_state": ["The learned potential PET-MAD, first guess at the structure, which DFT may not use (20 atoms): 10 s on 4 vCPUs (Intel Xeon).", "r²SCAN single point, 6 runs (20 atoms): from 10 s (4×4×4 k-mesh, light settings) to 39 s (4×4×4 k-mesh, spin-polarised, light settings) on 4 vCPUs (Intel Xeon), summing to 2.3 min.", "r²SCAN single point, 3 runs (spin-polarised): from 12 s to 25 s (both of those: 40 atoms, 32 k-points, light settings) on 16 vCPUs (Intel Xeon), summing to 55 s.", "r²SCAN relaxation (20 atoms, 5×5×5 k-mesh, spin-polarised, 6 steps): 31 s on 16 vCPUs (Intel Xeon).", "r²SCAN single point with band energies, 2 runs (20 atoms, 7×7×7 k-mesh, spin-polarised): 25 s (bands at 20 k-points) and 26 s (bands at 59 k-points) on 16 vCPUs (Intel Xeon).", "r²SCAN single point with density of states (20 atoms, 4×4×4 k-mesh, 8×8×8 k-mesh for the density of states, spin-polarised): 6 s on 16 vCPUs (AMD EPYC).", "r²SCAN+SOC single point with density of states (20 atoms, 4×4×4 k-mesh, 8×8×8 k-mesh for the density of states): 2.2 min on 16 vCPUs (Intel Xeon).", "Together these used 83 vCPU-minutes."]}}